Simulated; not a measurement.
{"formula": "In5Sb", "space_group": "Amm2", "property": "electric field gradients and quadrupole couplings", "method": {"name": "r²SCAN", "program": "dft", "known_error": "In our tests on 74 crystals, 83 quadrupole couplings of various elements lay typically 10% from the measured ones, and within 25% four times in five, though small ones can be far off."}, "notes": ["The gradients are for atoms at rest. Vzz is the tensor's principal value of largest size. A coupling is the size of eQVzz/h, for the isotope's tabulated quadrupole moment Q (Stone, IAEA, INDC(NDS)-0833, 2021). A site's number counts its element's sites in the structure's order.", "Spin–orbit coupling is left out, which can move the gradients at and beside In and Sb. In our tests it moved some heavy elements' by next to nothing, and Bi's in Bi₂Se₃ by over half."], "caution": "Some of these results are doubtful; see the notes after them.", "values": {"sites": {"In1": {"Vzz_1e21_V_per_m2": 2.65, "asymmetry": 0.78, "isotope": "115In", "quadrupole_coupling_size_MHz": 49.4, "highest_NQR_line_MHz": 7.81}, "In2": {"Vzz_1e21_V_per_m2": -1.81, "asymmetry": 0.95, "isotope": "115In", "quadrupole_coupling_size_MHz": 33.8, "highest_NQR_line_MHz": 5.19}, "In3": {"Vzz_1e21_V_per_m2": 1.31, "asymmetry": 0.83, "isotope": "115In", "quadrupole_coupling_size_MHz": 24.4, "highest_NQR_line_MHz": 3.83}, "In4": {"Vzz_1e21_V_per_m2": -1.28, "asymmetry": 0.76, "isotope": "115In", "quadrupole_coupling_size_MHz": 24.0, "highest_NQR_line_MHz": 3.8}, "Sb": {"Vzz_1e21_V_per_m2": 5.78, "asymmetry": 0.34, "Vzz_axis": "along a (towards a neighbouring In)", "isotope": "121Sb", "quadrupole_coupling_size_MHz": 75.9, "highest_NQR_line_MHz": 22.3}}}, "structure": {"cell": {"a": 6.413, "b": 4.208, "c": 12.203}, "sites": [["In", "2a", 0, 0, 0], ["In", "2a", 0, 0, 0.3158], ["In", "2b", 0.5, 0, 0.3342], ["In", "4c", 0.251, 0, 0.6645], ["Sb", "2b", 0.5, 0, 0.0164]], "relaxed_in": "r²SCAN", "starting_structure": "a calculated one from the Alexandria database"}, "ground_state": {"method": "r²SCAN", "program": "dft", "energy_above_hull_meV_per_atom": 84, "magnetic_order": "none"}, "notes_on_the_results": {"notes": ["By Löwdin's projections, Sb's p orbital along the axis of Vzz holds 1.06 electrons, and the two across it 1.11 each on average. These counts move charge from anions to cations, so they compare only between sites with like neighbours, and to about 0.03 electron. In our tests an imbalance of under 0.2 electron followed the gradient poorly.", "At In1, In2, In3 and In4, a coarser mesh of k-points may change the gradient by up to a quarter, or by 0.04 × 10²¹ V/m² where it is small.", "Where the asymmetry is near 1, Vzz's sign and axis say little.", "The remaining notes are on the crystal's structure and ground state.", "The crystal's relaxation began in space group Cm with 6 atoms in the primitive cell, and ended within 0.03 Å of the higher symmetry of space group Amm2."]}, "run_times": {"this_property": ["r²SCAN single point with electric field gradients, 2 runs (6 atoms): 17 s (1,152 k-points) and 40 s (2,352 k-points) on 16 vCPUs (Intel Xeon).", "r²SCAN single point (6 atoms, 540 k-points): 57 s on 4 vCPUs (Intel Xeon).", "Together these used 19 vCPU-minutes."]}}